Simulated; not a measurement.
{"formula": "Li3MnCr2Se6", "space_group": "C2/m", "property": "electric field gradients and quadrupole couplings", "method": {"name": "r²SCAN", "program": "dft", "known_error": "In our tests on 74 crystals, none a known magnet or with a U, 83 quadrupole couplings lay typically 10% from the measured ones, but small ones can be far off, and in four salts with nearly degenerate d orbitals Fe's Mössbauer splittings were mostly 1.6 to 3 times too large."}, "notes": ["The gradients are for atoms at rest. Vzz is the tensor's principal value of largest size. A coupling is the size of eQVzz/h, for the isotope's tabulated quadrupole moment Q (Stone, IAEA, INDC(NDS)-0833, 2021). A site's number counts its element's sites in the structure's order.", "The gradients are those of the magnetic state, whose order, uneven filling of the orbitals or slight distortion can give a site a gradient or an asymmetry that the structure's symmetry forbids. Where it makes a site's atoms differ, the largest is given. An NQR line leaves out the hyperfine field of that order, which would split it.", "The remaining notes are on the crystal's structure and ground state.", "Without a U, r²SCAN can turn an insulating sulfide or selenide with moments into a metal, as r²SCAN did GaV₄S₈ in our tests, though most such metals had no gap in HSE06 either.", "r²SCAN can give a metal moments that are too large, or that the real one lacks, and can choose the wrong order."], "caution": "Some of these results are doubtful; see the notes after them.", "values": {"sites": {"Li1": {"Vzz_1e21_V_per_m2": -0.02}, "Li2": {"Vzz_1e21_V_per_m2": 0.01}, "Mn": {"Vzz_1e21_V_per_m2": 0.66, "asymmetry": 0.29, "Vzz_axis": "at 54° to its shortest bond (to Se)", "isotope": "55Mn", "quadrupole_coupling_size_MHz": 5.3, "highest_NQR_line_MHz": 1.56}, "Cr": {"Vzz_1e21_V_per_m2": 0.57, "asymmetry": 0.33, "isotope": "53Cr", "quadrupole_coupling_size_MHz": 2.08, "highest_NQR_line_MHz": 1.06}, "Se1": {"Vzz_1e21_V_per_m2": -2.69, "asymmetry": 0.1}, "Se2": {"Vzz_1e21_V_per_m2": -2.33, "asymmetry": 0.19}}}, "structure": {"cell": {"a": 6.427, "b": 11.154, "c": 6.622, "beta": 109.05}, "sites": [["Li", "2a", 0, 0, 0], ["Li", "4g", 0, 0.337, 0], ["Mn", "2d", 0, 0.5, 0.5], ["Cr", "4h", 0, 0.1669, 0.5], ["Se", "4i", 0.2367, 0, 0.7258], ["Se", "8j", 0.2458, 0.3304, 0.7272]], "relaxed_in": "r²SCAN", "starting_structure": "a calculated one from the Alexandria database"}, "ground_state": {"method": "r²SCAN", "program": "dft", "energy_above_hull_meV_per_atom": 25, "magnetic_order": "ferromagnetic"}, "notes_on_the_results": {"notes": ["By Löwdin's projections, Mn's d orbitals hold 5.34 electrons, and dxy + dx²−y² − (dxz + dyz)/2 − dz² is +0.02, with z along the axis of Vzz. These counts move charge from anions to cations, so they compare only between sites with like neighbours, and to about 0.03 electron. A positive imbalance makes Vzz more positive, but uneven p orbitals, which aren't counted, often outweigh it.", "At Li1, Li2, Cr, Se1 and Se2, a coarser mesh of k-points may change the gradient by up to a quarter, or by 0.04 × 10²¹ V/m² where it is small.", "At Li1 the asymmetry comes out as 0.54, and 7Li's coupling and highest NQR line as 0.016 and 0.009 MHz. Only Vzz is given as a value, and it shows only that the gradient is near zero, since in a metal so small a one may be mostly the k-mesh's noise.", "At Li2 the asymmetry comes out as 0.96, and 7Li's coupling and highest NQR line as 0.013 and 0.007 MHz. Only Vzz is given as a value, and it shows only that the gradient is near zero, since in a metal so small a one may be mostly the k-mesh's noise.", "Where the asymmetry is near 1, Vzz's sign and axis say little.", "The remaining notes are on the crystal's structure and ground state.", "The ground state's Fermi level lies about 0.7 eV below a gap of about 0.4 eV, with 1 hole between them for every 12 atoms."]}, "run_times": {"this_property": ["r²SCAN single point with electric field gradients, 2 runs (12 atoms, spin-polarised): 77 s (448 k-points) and 2.2 min (840 k-points) on 16 vCPUs.", "r²SCAN single point (12 atoms, 8×8×8 k-mesh, spin-polarised): 95 s on 16 vCPUs (Intel Xeon).", "Together these used 81 vCPU-minutes."]}}